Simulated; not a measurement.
{"formula": "SnTaV3O12", "space_group": "R3c", "property": "electric field gradients and quadrupole couplings", "method": {"name": "r²SCAN", "program": "dft", "known_error": "In our tests on 74 crystals, 83 quadrupole couplings of various elements lay typically 10% from the measured ones, and within 25% four times in five, though small ones can be far off."}, "notes": ["The gradients are for atoms at rest. Vzz is the tensor's principal value of largest size. A coupling is the size of eQVzz/h, for the isotope's tabulated quadrupole moment Q (Stone, IAEA, INDC(NDS)-0833, 2021). A site's number counts its element's sites in the structure's order.", "Spin–orbit coupling is left out, which can move the gradients at and beside Sn and Ta. In our tests it moved some heavy elements' by next to nothing, and Bi's in Bi₂Se₃ by over half.", "The remaining notes are on the crystal's structure and ground state.", "In our tests on thirteen oxides of pentavalent V, the gap in r²SCAN was from 13% narrower than the measured one to 30% wider, and more often wider."], "values": {"sites": {"Sn": {"Vzz_1e21_V_per_m2": 0.62, "asymmetry": 0.0}, "Ta": {"Vzz_1e21_V_per_m2": 3.5, "asymmetry": 0.0, "isotope": "181Ta", "quadrupole_coupling_size_MHz": 268, "highest_NQR_line_MHz": 57.5}, "V": {"Vzz_1e21_V_per_m2": 1.15, "asymmetry": 0.66, "Vzz_axis": "at 40° to its shortest bond (to O)", "isotope": "51V", "quadrupole_coupling_size_MHz": 1.44, "highest_NQR_line_MHz": 0.294}, "O1": {"Vzz_1e21_V_per_m2": 3.38, "asymmetry": 0.24, "isotope": "17O", "quadrupole_coupling_size_MHz": 2.09, "highest_NQR_line_MHz": 0.621}, "O2": {"Vzz_1e21_V_per_m2": 6.06, "asymmetry": 0.26, "isotope": "17O", "quadrupole_coupling_size_MHz": 3.75, "highest_NQR_line_MHz": 1.11}, "O3": {"Vzz_1e21_V_per_m2": 6.48, "asymmetry": 0.2, "isotope": "17O", "quadrupole_coupling_size_MHz": 4.01, "highest_NQR_line_MHz": 1.19}, "O4": {"Vzz_1e21_V_per_m2": 3.27, "asymmetry": 0.42, "isotope": "17O", "quadrupole_coupling_size_MHz": 2.02, "highest_NQR_line_MHz": 0.588}}}, "structure": {"cell": {"a": 9.192, "c": 23.598}, "sites": [["Sn", "6a", 0, 0, 0.0003], ["Ta", "6a", 0, 0, 0.2175], ["V", "18b", 0.0515, 0.3867, 0.2743], ["O", "18b", 0.032, 0.1904, 0.2616], ["O", "18b", 0.0389, 0.1976, 0.5501], ["O", "18b", 0.171, 0.473, 0.6177], ["O", "18b", 0.1777, 0.4791, 0.3315]], "relaxed_in": "r²SCAN", "starting_structure": "a guess, made by putting other elements into another crystal's structure, and relaxing or resizing it with learned potentials"}, "ground_state": {"method": "r²SCAN", "program": "dft", "energy_above_hull_meV_per_atom": 0, "magnetic_order": "none"}, "notes_on_the_results": {"notes": ["By Löwdin's projections, V's d orbitals hold 3.21 electrons, and dxy + dx²−y² − (dxz + dyz)/2 − dz² is +0.05, with z along the axis of Vzz. These counts move charge from anions to cations, so they compare only between sites with like neighbours, and to about 0.03 electron. A positive imbalance makes Vzz more positive, but uneven p orbitals, which aren't counted, often outweigh it."]}, "run_times": {"this_property": ["r²SCAN single point with electric field gradients (34 atoms, 4×4×4 k-mesh): 15 s on 16 vCPUs (AMD EPYC).", "r²SCAN single point (34 atoms, 4×4×4 k-mesh): 18 s on 16 vCPUs (AMD EPYC).", "Together these used 8.8 vCPU-minutes."]}}